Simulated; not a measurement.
{"formula": "GaAlP2", "space_group": "P-4m2", "property": "point defect", "of": {"defect": "Si on Al's site"}, "method": {"name": "HSE06 supercell at one k-point, with the atoms held where r²SCAN left them after a search in PBEsol, and corrected for its size", "program": "VASP 6.6.1, with our DFT code for the band gap and the permittivities, and pydefect 0.10.1 for the correction", "known_error": "Twenty donors' levels were 0.13 eV from measured ones on average, but the eight deeper than 0.1 eV were 0.3 off and the worst 1.2."}, "notes": ["Charges from +1 to −3 were calculated, in a supercell of 48 atoms whose images lie 10.2 Å apart. There, at one mean-value k-point, away from Γ, VASP relaxed 16 defect structures with PBEsol, and then, with r²SCAN, the best at each charge that the defect held. A relaxation stops, often at its first step in the second functional, once it is predicted to gain under 4 meV more in the first or 8 meV in the second, and that gain is counted. One that runs out of steps may have up to 50 meV left. The size correction (after Kumagai and Oba) uses a static permittivity of 10.4 to 10.5 by axis.", "Only the nearest neighbours are listed, so longer bonds may be left out.", "A shallow level's depth isn't the hybrid's own, since the model takes its mass and permittivity from the study in r²SCAN.", "The remaining notes are on the crystal's structure and ground state.", "The gap in r²SCAN is typically 20 to 30% too narrow, by our tests."], "caution": "Some of these results are doubtful; see the notes after them.", "values": {"host_band_gap_eV": 2.29, "stable_charges": [1, 0], "transition_levels": [{"charges": "+1/0", "above_valence_band_eV": 2.22, "below_conduction_band_eV": 0.07, "kind": "shallow donor"}]}, "structure": {"cell": {"a": 3.867, "c": 5.464}, "sites": [["Ga", "1a", 0, 0, 0], ["Al", "1c", 0.5, 0.5, 0.5], ["P", "2g", 0, 0.5, 0.2501]], "relaxed_in": "r²SCAN", "starting_structure": "a calculated one from the Materials Project"}, "ground_state": {"method": "r²SCAN", "program": "our DFT code", "energy_above_hull_meV_per_atom": 4, "magnetic_order": "none"}, "notes_on_the_results": {"notes": ["VASP then ran HSE06 on three of the defect's structures and on the perfect cell, with the atoms held. Those are the states that were stable in r²SCAN or might become so, and the hybrid hasn't tested any other charge. The valence-band top is the perfect cell's highest level, moved by r²SCAN's step from its k-point to the true top, and the gap of 2.3 eV is HSE06's by our DFT code.", "As the Fermi level rises through the gap, the defect's charge goes from +1 to 0. (+1/0) is shallow: no deeper state of its electron was found, and a hydrogen-like model with a calculated band mass of 0.53 free-electron masses binds it by roughly 0.065 eV. No negative state was found to be stable in the gap (though the crossing (+1/−1) lies only 0.25 eV inside the conduction band).", "Counting from the valence-band top, the study from r²SCAN's energies, in the same gap, has (+1/0) shallow, about 0.065 eV from the conduction-band bottom by a hydrogen-like model.", "At a charge of +1, it has 4 P at 2.29 Å, where Al had 4 P at 2.37 Å.", "Another form of this crystal is 1 meV per atom lower, so this one may be unstable to a distortion that this supercell can't hold."]}, "run_times": {"this_property": ["Our DFT code, r²SCAN single point (4 atoms, 108 k-points): 3 s on 4 vCPUs (AMD EPYC 9R45).", "Our DFT code, HSE06 single point with band energies (4 atoms, 108 k-points, bands at 1 k-point): 12 s on 16 vCPUs (Intel Xeon).", "Our DFT code, r²SCAN single point with band energies (4 atoms, 216 k-points, bands at 4 k-points): 5 s on 4 vCPUs (Intel Xeon 6975P-C).", "Our DFT code, r²SCAN DFPT Γ-point phonons, permittivity and Born charges with their ground state (4 atoms, 245 k-points, 700-point k-mesh for the density and further k-points of its own for the field's response): 22 s on 4 vCPUs (Intel Xeon 6975P-C).", "pydefect, finite-size charge corrections, 19 runs: 2 to 4 s each on 4 vCPUs, summing to 49 s.", "Its runs, timed or not, include those on the perfect crystal, and the semilocal search for the defect's structures."]}}